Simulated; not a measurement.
{"formula": "C2H6KN4O4P", "space_group": "Fdd2", "property": "electronic permittivity and Born charges", "method": {"name": "HSE06 perturbation theory, with the ions held, on the structure from r²SCAN+rVV10", "program": "dft", "known_error": "In our tests of HSE06 on 19 crystals without moments, the electronic permittivity was typically 2% from the measured one, and at worst 35% too low, but no tested crystal was molecular or hydrogen-bonded."}, "notes": ["The indices and the reflectance, at normal incidence, hold well below the gap and above the vibrations, and the polarisability is by Clausius and Mossotti's relation. A single permittivity is a mean over directions, and the single index and the reflectance follow from the mean electronic permittivity. The principal indices are listed lowest first, and the birefringence is their spread.", "Tensors have x along a and y in the plane of a and b, and a Born tensor is that of the atom at its site's listed position, with a row for each direction of the field. An element's sites are numbered in the structure's order.", "The structure's stability wasn't tested in HSE06.", "The remaining notes are on the crystal's structure and ground state.", "The gap in r²SCAN+rVV10 is typically 20 to 30% too narrow, by our tests."], "structure": {"cell": {"a": 10.336, "b": 12.542, "c": 10.842}, "sites": [["K", "8a", 0, 0, -0.0043], ["C", "16b", 0.0821, 0.1377, 0.7138], ["P", "8a", 0, 0, 0.3133], ["O", "16b", 0.0178, 0.3607, 0.28], ["O", "16b", 0.032, 0.1003, 0.245], ["N", "16b", 0.0981, 0.2987, 0.9497], ["N", "16b", 0.1219, 0.2288, 0.6562], ["H", "16b", 0.0281, 0.2941, 0.8848], ["H", "16b", 0.0669, 0.2939, 0.679], ["H", "16b", 0.1132, 0.4796, 0.2327]], "relaxed_in": "r²SCAN+rVV10", "starting_structure": "a calculated one from the Materials Project"}, "values": {"electronic_permittivity": 2.5, "refractive_index": 1.58, "principal_refractive_indices": [1.521, 1.574, 1.645], "birefringence": 0.124, "reflectance_below_the_gap": 0.051, "electronic_polarisability_Å3_per_formula_unit": 14.0, "electronic_permittivity_tensor": [[2.48, 0, 0], [0, 2.71, 0], [0, 0, 2.31]], "born_charges_e": [{"site": "K", "mean": 1.29, "tensor": [[1.35, 0.11, 0], [-0.04, 1.2, 0], [0, 0, 1.31]]}, {"site": "C", "mean": 1.9, "tensor": [[1.87, 0.19, -1.08], [-0.16, 2.67, -0.53], [-0.92, -0.46, 1.16]]}, {"site": "P", "mean": 3.2, "tensor": [[3.35, -0.41, 0], [-0.78, 3.18, 0], [0, 0, 3.09]]}, {"site": "O1", "mean": -1.44, "tensor": [[-1.83, -0.22, -0.7], [-0.26, -1.31, 0], [-0.64, 0.02, -1.18]]}, {"site": "O2", "mean": -1.55, "tensor": [[-1.24, 0.21, 0.04], [0.13, -1.97, 0.46], [0.09, 0.55, -1.45]]}, {"site": "N1", "mean": -1.09, "tensor": [[-0.96, -0.13, -0.03], [-0.36, -1.61, 0.08], [-0.06, -0.09, -0.69]]}, {"site": "N2", "mean": -1.57, "tensor": [[-1.49, -0.48, 0.66], [-0.48, -1.93, 0.57], [0.5, 0.34, -1.28]]}, {"site": "H1", "mean": 0.43, "tensor": [[0.41, -0.06, 0], [0.03, 0.37, 0.03], [0.04, 0.06, 0.5]]}, {"site": "H2", "mean": 0.54, "tensor": [[0.42, -0.36, -0.02], [-0.39, 0.79, 0.3], [-0.1, 0.35, 0.4]]}, {"site": "H3", "mean": 0.53, "tensor": [[0.47, 0.4, -0.03], [0.34, 0.79, -0.25], [0.05, -0.07, 0.34]]}]}, "ground_state": {"method": "r²SCAN+rVV10", "program": "dft", "energy_above_hull_meV_per_atom": 30, "magnetic_order": "none"}, "run_times": {"this_property": ["HSE06 single point (36 atoms, 2×2×2 k-mesh): 28 s on 16 vCPUs (Intel Xeon).", "HSE06 DFPT permittivity and Born charges with their ground state (36 atoms, 2×2×2 k-mesh, further k-points of its own for the field's response): 61 s on 16 vCPUs (Intel Xeon).", "Together these used 24 vCPU-minutes."]}}